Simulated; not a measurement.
{"material": "amorphous Hf₃₆La₃₄Zr₃₀ oxide", "family": "amorphous high-κ oxides", "design": {"base": "Zr", "second": "Hf", "second_percent": 36, "third": "La", "third_percent": 34, "fourth": null, "fourth_percent": 0, "nitrogen": 0}, "nominal_atomic_percent": {"Hf": 12.72, "La": 12.01, "O": 64.66, "Zr": 10.6}, "method": "One cell of this glass, which learned potentials quenched from the melt and DFT then relaxed. One cell's values scatter about the glass's. Springs kept the hot anions from pairing. So fast a quench leaves more disorder than a real glass has, and the composition may really crystallise or unmix. VASP then calculated the cells in r²SCAN+rVV10 at one k-point, without spin. A cell counts as relaxed if no force is over 0.15 eV/Å. A learned potential proposes how the ions follow a strain or a field, and directions in which it slides are pinned. That can leave one cell's modulus a fifth too high. The moduli are Voigt's averages, an upper bound. Neighbours are counted within 1.32 times the cation's usual distance to its three nearest anions, and their means are over the cations. The mean bond length averages each kind of bond's median. The formation energy is from the elements' crystals and molecules, whose runs had their own cutoff and k-meshes, with no correction. The electrons' responses are plain r²SCAN's. The spectrum is of independent electrons on a finer mesh, with the empty bands raised by HSE06's shift. Tauc's line is fitted where α is 30,000 to 200,000 per cm, and no gap is given where it ends well below the cells' lowest transitions. The index is at 633 nm, from ε∞ in a finite field, with that spectrum's dispersion.", "check_against_measurements": {"summary": "Against measurements on dense films and bulk glasses of oxides and oxynitrides, this method's mean error, and its root-mean-square error in a change, were: density 1% low and 5% (45 cases); Young's modulus 18% low and 21% (29 cases); index 1% high and 3% (34 cases); dielectric constant κ 3% low and 37% (76 cases); Tauc gap 13% low and 23% (31 cases, and 1 with no value). Over amorphous materials of all sorts, they were 1% high and 2% for 50 bond lengths, and 1% high and 13% for 53 coordination numbers. No formation energy or thermal conductivity was compared.", "properties": {"density": {"bar": "met", "least_change_taken_as_resolved": "12%"}, "Young's modulus": {"bar": "missed, with an error in a change of 21% (23% among films), against a bar of 11% and 64% for predicting no change", "least_change_taken_as_resolved": "26%"}, "refractive index": {"bar": "missed, with an error in a change of 4.1% among films, against a bar of 3.5% and 19% for predicting no change", "least_change_taken_as_resolved": "7%"}, "dielectric constant κ": {"bar": "missed, with an error in a change of 37% (45% among films), against a bar of 15% and 90% for predicting no change", "least_change_taken_as_resolved": "57%"}, "Tauc gap": {"bar": "missed, with an error in a change of 23%, against a bar of 9% and 39% for predicting no change", "least_change_taken_as_resolved": "26%"}, "mean bond length": {"bar": "missed, with an error in a change of 2.7% among films, against a bar of 2% and 22% for predicting no change", "least_change_taken_as_resolved": "4%"}, "mean coordination number": {"bar": "missed, with an error in a change of 13% (15% among films), against a bar of 10% and 69% for predicting no change", "least_change_taken_as_resolved": "17%"}}}, "known_limit": "In the comparison with measurements, five of nine films with much La or Zr had a calculated κ of 1.6 to 1.8 times the measured one, though two of LaLuO₃ had a third too little. So a rise in κ that comes from adding either may not be real.", "atoms_in_the_cell": {"Hf": 12, "La": 12, "O": 64, "Zr": 11}, "density_g_per_cm3": 7.397, "youngs_modulus_gpa": 129.389, "mean_coordination": 6.943, "mean_bond_length_angstrom": 2.274, "formation_energy_ev_per_atom": -3.754, "static_dielectric_constant": 23.908, "refractive_index": 2.15, "tauc_gap_ev": 5.248, "bulk_modulus_gpa": 125.549, "shear_modulus_gpa": 48.707, "electronic_dielectric_constant": 4.479, "hse06_gap_between_levels_at_gamma_ev": 4.806, "failures": [], "structure_from_the_learned_potential": {"cubic_cell_side_angstrom": 10.966, "positions_angstrom": {"Hf": [[0.05, 4.434, 3.088], [3.387, 7.897, 8.512], [7.641, 3.158, 4.401], [9.334, 6.834, 1.258], [7.234, 1.057, 7.055], [4.839, 1.133, 4.81], [4.62, 4.995, 10.442], [7.128, 4.448, 1.405], [7.924, 10.062, 3.035], [2.455, 9.733, 3.131], [7.665, 3.692, 9.248], [5.226, 10.578, 8.971]], "La": [[5.564, 8.256, 0.816], [10.685, 1.323, 8.534], [5.412, 5.255, 6.831], [1.968, 10.365, 10.607], [2.443, 2.6, 1.301], [5.782, 1.32, 1.354], [1.98, 6.938, 1.35], [9.533, 5.344, 6.373], [3.385, 2.355, 8.574], [9.493, 2.074, 1.044], [4.165, 4.788, 3.404], [0.131, 7.64, 8.729]], "O": [[7.31, 6.622, 1.931], [8.653, 7.797, 10.546], [7.672, 5.368, 8.076], [2.413, 0.331, 1.89], [2.08, 4.751, 2.616], [3.78, 10.168, 4.855], [9.405, 4.051, 4.275], [5.215, 6.711, 4.462], [1.855, 8.801, 7.292], [6.586, 10.223, 6.159], [0.973, 10.126, 4.632], [10.787, 6.455, 2.841], [3.265, 4.489, 5.705], [3.091, 1.613, 5.896], [8.838, 10.62, 7.49], [1.28, 1.887, 10.319], [8.286, 2.66, 7.688], [7.33, 2.832, 0.06], [7.062, 0.48, 9.064], [9.39, 9.766, 4.796], [7.557, 2.587, 2.483], [5.027, 3.724, 1.038], [10.742, 9.857, 9.4], [0.034, 6.135, 0.046], [4.245, 2.256, 3.308], [4.099, 9.246, 10.059], [0.542, 1.057, 6.306], [4.312, 0.941, 10.321], [7.026, 10.145, 1.255], [1.214, 3.228, 7.739], [9.257, 0.573, 10.443], [5.166, 1.064, 7.497], [8.801, 8.052, 8.01], [8.831, 7.227, 5.029], [3.929, 7.173, 6.523], [4.341, 9.473, 7.445], [6.252, 0.363, 3.543], [2.039, 7.641, 4.229], [3.727, 8.741, 2.017], [8.619, 1.496, 5.279], [0.351, 3.521, 1.261], [6.571, 7.59, 6.792], [6.8, 8.664, 4.151], [9.703, 3.347, 9.874], [1.998, 7.985, 10.125], [0.597, 2.41, 3.953], [7.308, 4.991, 5.489], [9.472, 0.422, 2.768], [4.29, 6.265, 1.006], [9.104, 4.791, 1.638], [6.604, 9.006, 9.464], [10.551, 5.374, 8.446], [6.145, 2.443, 5.622], [5.462, 3.798, 8.887], [0.907, 8.877, 2.193], [0.104, 7.288, 6.023], [0.771, 4.852, 5.161], [2.718, 4.317, 10.282], [2.138, 6.293, 8.011], [2.236, 0.321, 8.329], [6.466, 4.636, 3.287], [9.173, 8.439, 2.52], [6.898, 5.453, 10.546], [5.019, 6.632, 9.103]], "Zr": [[10.789, 8.189, 4.08], [1.609, 3.031, 5.767], [7.17, 6.568, 4.016], [8.198, 8.927, 6.262], [0.46, 4.396, 9.898], [8.594, 9.956, 9.532], [7.255, 7.081, 9.05], [2.212, 10.564, 6.459], [10.377, 0.73, 4.585], [1.999, 6.468, 5.961], [5.144, 8.598, 5.645]]}}, "structure_relaxed_by_dft": {"cubic_cell_side_angstrom": 10.942, "positions_angstrom": {"Hf": [[0.051, 4.434, 3.086], [3.383, 7.873, 8.493], [7.627, 3.143, 4.401], [9.318, 6.822, 1.25], [7.223, 1.048, 7.038], [4.831, 1.123, 4.804], [4.617, 4.979, 10.411], [7.11, 4.434, 1.399], [7.91, 10.046, 3.021], [2.449, 9.707, 3.135], [7.656, 3.679, 9.218], [5.206, 10.556, 8.945]], "La": [[5.562, 8.231, 0.808], [10.654, 1.301, 8.524], [5.398, 5.236, 6.802], [1.96, 10.322, 10.615], [2.426, 2.585, 1.327], [5.783, 1.316, 1.333], [1.982, 6.91, 1.354], [9.514, 5.343, 6.363], [3.359, 2.344, 8.572], [9.481, 2.091, 1.043], [4.167, 4.774, 3.398], [0.134, 7.635, 8.713]], "O": [[7.286, 6.611, 1.92], [8.607, 7.789, 10.529], [7.652, 5.345, 8.045], [2.398, 0.328, 1.896], [2.076, 4.754, 2.627], [3.774, 10.147, 4.832], [9.396, 4.014, 4.272], [5.201, 6.688, 4.455], [1.847, 8.769, 7.27], [6.56, 10.212, 6.129], [0.97, 10.098, 4.63], [10.763, 6.447, 2.839], [3.263, 4.47, 5.697], [3.09, 1.607, 5.904], [8.812, 10.59, 7.487], [1.257, 1.864, 10.324], [8.284, 2.651, 7.658], [7.312, 2.823, 0.059], [7.039, 0.479, 9.051], [9.363, 9.757, 4.778], [7.542, 2.582, 2.478], [5.021, 3.722, 1.044], [10.711, 9.843, 9.422], [0.03, 6.142, 0.043], [4.235, 2.251, 3.309], [4.091, 9.213, 10.027], [0.547, 1.07, 6.282], [4.299, 0.932, 10.311], [7.046, 10.132, 1.212], [1.191, 3.242, 7.74], [9.217, 0.606, 10.413], [5.146, 1.061, 7.479], [8.789, 8.017, 7.984], [8.815, 7.221, 5.006], [3.925, 7.153, 6.514], [4.316, 9.459, 7.413], [6.245, 0.349, 3.525], [2.06, 7.635, 4.214], [3.723, 8.743, 1.995], [8.596, 1.474, 5.266], [0.356, 3.558, 1.243], [6.558, 7.58, 6.778], [6.786, 8.647, 4.142], [9.674, 3.353, 9.845], [2.01, 7.946, 10.107], [0.619, 2.409, 3.923], [7.295, 4.975, 5.477], [9.457, 0.43, 2.749], [4.284, 6.248, 1.009], [9.086, 4.785, 1.648], [6.572, 8.98, 9.415], [10.49, 5.38, 8.444], [6.134, 2.432, 5.617], [5.442, 3.786, 8.86], [0.904, 8.857, 2.18], [0.108, 7.276, 5.999], [0.767, 4.839, 5.154], [2.721, 4.301, 10.252], [2.124, 6.264, 7.994], [2.21, 0.306, 8.325], [6.465, 4.621, 3.288], [9.149, 8.426, 2.507], [6.885, 5.439, 10.516], [5.004, 6.605, 9.076]], "Zr": [[10.756, 8.175, 4.071], [1.601, 3.018, 5.76], [7.156, 6.551, 4.002], [8.178, 8.915, 6.251], [0.466, 4.392, 9.862], [8.56, 9.93, 9.561], [7.243, 7.066, 9.015], [2.212, 10.534, 6.452], [10.36, 0.727, 4.566], [2.0, 6.451, 5.936], [5.132, 8.576, 5.62]]}}, "run_times": ["melt and quench on the learned potential PET-MAD-S 1.6 (with VASP's single points, to correct its pressure), 6 runs (99 to 102 atoms): 4,950 to 7,962 s each on 4 vCPUs (AMD EPYC, Intel Xeon).", "r²SCAN+rVV10 relaxation in VASP, 6 runs (99 to 102 atoms): 416 to 1,715 s each on 16 vCPUs (AMD EPYC, Intel Xeon).", "r²SCAN response to a field in VASP, 4 runs (99 to 102 atoms): 1,873 to 4,476 s each on 16 vCPUs (AMD EPYC, Intel Xeon).", "r²SCAN response to a field in VASP (again, by damped steps, as the Born charges had missed their sum rule), 2 runs (99 to 102 atoms): 3,258 to 4,797 s each on 16 vCPUs (AMD EPYC, Intel Xeon).", "r²SCAN+rVV10 force constants in VASP, 4 runs (99 to 102 atoms): 886 to 1,109 s each on 16 vCPUs (AMD EPYC, Intel Xeon).", "r²SCAN+rVV10 elastic constants in VASP, 6 runs (99 to 102 atoms): 1,206 to 3,062 s each on 16 vCPUs (AMD EPYC, Intel Xeon).", "HSE06 levels in VASP, 4 runs (99 to 102 atoms): 332 to 457 s each on 16 vCPUs (AMD EPYC, Intel Xeon).", "r²SCAN optical spectrum in VASP, 4 runs (99 to 102 atoms): 869 to 1,798 s each on 16 vCPUs (AMD EPYC, Intel Xeon)."]}